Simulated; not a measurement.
{"formula": "C3H10N2O3", "space_group": "P2_1/c", "property": "electric field gradients and quadrupole couplings", "method": {"name": "r²SCAN+rVV10", "program": "dft", "known_error": "In our tests on 74 crystals, 83 quadrupole couplings of various elements lay typically 10% from the measured ones, and within 25% four times in five, though small ones can be far off."}, "notes": ["The gradients are for atoms at rest. Vzz is the tensor's principal value of largest size. A coupling is the size of eQVzz/h, for the isotope's tabulated quadrupole moment Q (Stone, IAEA, INDC(NDS)-0833, 2021). A site's number counts its element's sites in the structure's order.", "Our tests had no ²H, and no ¹⁴N in a molecule. Where water or a CH₃, NH₃ or NH₄ group turns, a measured coupling is an average, and can be far smaller.", "The remaining notes are on the crystal's structure and ground state.", "In a crystal of molecules, the gap in r²SCAN+rVV10 was typically 35 to 45% narrower than by G₀W₀ in our tests."], "caution": "Some of these results are doubtful; see the notes after them.", "values": {"sites": {"C1": {"Vzz_1e21_V_per_m2": 2.87, "asymmetry": 0.57}, "C2": {"Vzz_1e21_V_per_m2": 3.38, "asymmetry": 0.11}, "C3": {"Vzz_1e21_V_per_m2": 2.86, "asymmetry": 0.11}, "H1": {"Vzz_1e21_V_per_m2": 2.61, "asymmetry": 0.07, "isotope": "2H", "quadrupole_coupling_size_MHz": 0.18, "highest_NQR_line_MHz": 0.138}, "H2": {"Vzz_1e21_V_per_m2": 2.7, "asymmetry": 0.05, "isotope": "2H", "quadrupole_coupling_size_MHz": 0.187, "highest_NQR_line_MHz": 0.143}, "H3": {"Vzz_1e21_V_per_m2": 2.74, "asymmetry": 0.08, "isotope": "2H", "quadrupole_coupling_size_MHz": 0.189, "highest_NQR_line_MHz": 0.146}, "H4": {"Vzz_1e21_V_per_m2": 2.79, "asymmetry": 0.07, "isotope": "2H", "quadrupole_coupling_size_MHz": 0.193, "highest_NQR_line_MHz": 0.148}, "H5": {"Vzz_1e21_V_per_m2": 3.05, "asymmetry": 0.15, "isotope": "2H", "quadrupole_coupling_size_MHz": 0.211, "highest_NQR_line_MHz": 0.166}, "H6": {"Vzz_1e21_V_per_m2": 3.44, "asymmetry": 0.21, "isotope": "2H", "quadrupole_coupling_size_MHz": 0.238, "highest_NQR_line_MHz": 0.191}, "H7": {"Vzz_1e21_V_per_m2": 2.58, "asymmetry": 0.01, "isotope": "2H", "quadrupole_coupling_size_MHz": 0.179, "highest_NQR_line_MHz": 0.134}, "H8": {"Vzz_1e21_V_per_m2": 2.25, "asymmetry": 0.01, "isotope": "2H", "quadrupole_coupling_size_MHz": 0.156, "highest_NQR_line_MHz": 0.117}, "H9": {"Vzz_1e21_V_per_m2": 3.37, "asymmetry": 0.13, "isotope": "2H", "quadrupole_coupling_size_MHz": 0.233, "highest_NQR_line_MHz": 0.182}, "H10": {"Vzz_1e21_V_per_m2": 2.36, "asymmetry": 0.06, "isotope": "2H", "quadrupole_coupling_size_MHz": 0.163, "highest_NQR_line_MHz": 0.124}, "O1": {"Vzz_1e21_V_per_m2": -11.7, "asymmetry": 0.96, "isotope": "17O", "quadrupole_coupling_size_MHz": 7.25, "highest_NQR_line_MHz": 1.93}, "O2": {"Vzz_1e21_V_per_m2": -12.9, "asymmetry": 0.81, "isotope": "17O", "quadrupole_coupling_size_MHz": 7.99, "highest_NQR_line_MHz": 2.18}, "O3": {"Vzz_1e21_V_per_m2": 11.8, "asymmetry": 0.85, "isotope": "17O", "quadrupole_coupling_size_MHz": 7.29, "highest_NQR_line_MHz": 1.97}, "N1": {"Vzz_1e21_V_per_m2": -9.42, "asymmetry": 0.19, "Vzz_axis": "at 85° to the line to its nearest atom, an H", "isotope": "14N", "quadrupole_coupling_size_MHz": 4.65, "highest_NQR_line_MHz": 3.71}, "N2": {"Vzz_1e21_V_per_m2": 2.79, "asymmetry": 0.17, "Vzz_axis": "towards a neighbouring C", "isotope": "14N", "quadrupole_coupling_size_MHz": 1.38, "highest_NQR_line_MHz": 1.09}}}, "structure": {"cell": {"a": 7.749, "b": 8.666, "c": 8.059, "beta": 98.96}, "sites": [["C", "4e", 0.1197, 0.009, 0.2475], ["C", "4e", 0.1521, 0.8372, 0.2278], ["C", "4e", 0.3187, 0.0993, 0.4975], ["H", "4e", 0.0116, 0.0205, 0.3185], ["H", "4e", 0.0442, 0.7122, 0.6407], ["H", "4e", 0.0806, 0.0595, 0.1235], ["H", "4e", 0.1593, 0.7231, 0.8473], ["H", "4e", 0.2881, 0.0256, 0.794], ["H", "4e", 0.3206, 0.1762, 0.2576], ["H", "4e", 0.3191, 0.6944, 0.1211], ["H", "4e", 0.3285, 0.6179, 0.5628], ["H", "4e", 0.354, 0.1205, 0.9614], ["H", "4e", 0.4232, 0.6779, 0.7586], ["O", "4e", 0.2535, 0.5003, 0.0846], ["O", "4e", 0.2932, 0.0263, 0.9173], ["O", "4e", 0.4258, 0.2045, 0.5586], ["N", "4e", 0.2705, 0.0954, 0.3274], ["N", "4e", 0.3176, 0.6925, 0.6625]], "relaxed_in": "r²SCAN+rVV10", "starting_structure": "a measured one from the Crystallography Open Database"}, "ground_state": {"method": "r²SCAN+rVV10", "program": "dft", "energy_above_hull_meV_per_atom": 64, "magnetic_order": "none"}, "notes_on_the_results": {"notes": ["By Löwdin's projections, N1's p orbital along the axis of Vzz holds 1.68 electrons, and the two across it 1.22 each on average; N2's p orbital along the axis of Vzz holds 1.26 electrons, and the two across it 1.42 each on average. These counts move charge from anions to cations, so they compare only between sites with like neighbours, and to about 0.03 electron. In our tests such counts followed large changes of a gradient, but not always those of about 10%.", "Where the asymmetry is near 1, Vzz's sign and axis say little.", "The remaining notes are on the crystal's structure and ground state.", "Its volume ends 6% smaller than in the measured structure from which it began. The calculation leaves out thermal and zero-point expansion."]}, "run_times": {"this_property": ["r²SCAN+rVV10 single point with electric field gradients (72 atoms, 90 k-points): 20 s on 16 vCPUs (AMD EPYC).", "r²SCAN+rVV10 single point (72 atoms, 90 k-points): 36 s on 16 vCPUs (Intel Xeon).", "Together these used 15 vCPU-minutes."]}}